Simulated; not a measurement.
{"formula": "Ba2OS", "space_group": "Pnma", "property": "relaxed structure and formation energy", "method": {"name": "r²SCAN+rVV10", "program": "dft"}, "notes": ["A learned potential took the relaxation's first steps, and DFT finished it. No distortion of lower symmetry was looked for, except any that an order of spins or orbitals brings, so the crystal may be unstable against one.", "The hull is built from a list of measured and predicted phases of these elements, in the same method. Most of those were relaxed by a learned potential and then loosely by DFT, which in a few left the potential's cell as it was.", "A label such as Ba1 counts that element's sites, in the structure's order.", "The formation energy is relative to bcc Ba, O₂ molecules and orthorhombic S₈.", "The gap in r²SCAN+rVV10 is typically 20 to 30% too narrow, by our tests."], "caution": "Some of these results are doubtful; see the notes after them.", "values": {"formation_energy_eV_per_atom": -2.511, "energy_above_hull_meV_per_atom": 129, "cohesive_energy_eV_per_atom": 5.1, "band_gap_eV": 2.42, "gap_is_direct": false, "least_direct_gap_eV": 2.54, "density_g_per_cm3": 4.51, "volume_Å3_per_atom": 29.73, "magnetic_order": "none", "dimensions_of_bonding": 3, "is_polar": false, "nearest_neighbours_Å": {"Ba–O": 2.5, "Ba–S": 3.02}, "neighbours": {"Ba1": "2 O at 2.50 and 2.53 Å (113° apart) and 2 S at 3.02 Å [BaO₂S₂, with angles of 92, 95, 113 and 127°]", "Ba2": "2 O at 2.70 Å (107° apart) and 4 S (1 at 3.17, 2 at 3.26 and 1 at 3.31 Å) [BaO₂S₄ octahedron, angles 84 to 107°]", "O": "4 Ba (1 at 2.50, 1 at 2.53 and 2 at 2.70 Å)", "S": "6 Ba at 3.02 to 3.31 Å"}, "shortest_distances_of_other_pairs_Å": {"Ba–Ba": 3.89}, "lowest_mixture_of_other_formulas": [{"formula": "BaO", "space_group": "Fm-3m", "share_of_atoms": 0.5, "formation_energy_eV_per_atom": -2.831, "structure_is_from": "the Materials Project"}, {"formula": "BaS", "space_group": "Fm-3m", "share_of_atoms": 0.5, "formation_energy_eV_per_atom": -2.448, "structure_is_from": "the Materials Project"}], "energy_above_that_mixture_meV_per_atom": 129}, "structure": {"cell": {"a": 6.467, "b": 4.361, "c": 16.866}, "sites": [["Ba", "4c", 0.1815, 0.25, 0.1858], ["Ba", "4c", 0.2589, 0.25, 0.9213], ["O", "4c", 0.2971, 0.25, 0.329], ["S", "4c", 0.2478, 0.25, 0.565]], "relaxed_in": "r²SCAN+rVV10", "before_relaxation": {"source": "a calculated one from the Open Quantum Materials Database", "space_group": "Pnma", "cell": {"a": 6.553, "b": 4.412, "c": 16.891}, "sites": [["Ba", "4c", 0.1768, 0.25, 0.1845], ["Ba", "4c", 0.2628, 0.25, 0.9216], ["O", "4c", 0.2921, 0.25, 0.3293], ["S", "4c", 0.2496, 0.25, 0.5657]]}}, "notes_on_the_results": {"notes": ["In a separate calculation of its elastic constants at 0 K, a strain lowered the structure's energy, so it came out mechanically unstable. These values are for it undistorted.", "Through its 2 O and 2 S, Ba1 shares edges with 3 Ba, and corners with 10 Ba (Ba–O/S–Ba 92 to 171°). Through its 2 O and 4 S, Ba2 shares edges with 9 Ba, and corners with 8 Ba (Ba–O/S–Ba 96 to 172°).", "Another structure of this formula, one built by analogy with a form of Ba₂OTe, in space group P4/nmm, lies 32 meV per atom below the crystal. That structure has a formation energy of −2.543 eV per atom and 27.8 Å³ per atom, and is listed with 8 atoms in its primitive cell. On its own mesh of k-points, that structure's gap is 2.5 eV in r²SCAN+rVV10.", "No moments survive from a start with parallel spins.", "The band gap is indirect, from a point near k = (0, 0.43, 0) to Γ. The least direct gap lies at Γ. Here k is in the reciprocal axes of the conventional cell."], "on_the_method": {"known_error": "On compounds with a large volume per atom in our tests, it missed measured formation enthalpies by 0.06 eV per atom and volumes by 1.7% on average. Its competing phases and elements may have used any of our builds. Put on one zero, their energies agreed within 0.13 meV per atom in nine of ten, but about one magnetic run in fifty ended in another state."}}, "run_times": {"relaxation_and_ground_state": ["The learned potential PET-MAD, first guess at the structure, which DFT may not use (16 atoms): 12 s on 4 vCPUs (Intel Xeon).", "r²SCAN+rVV10 single point (16 atoms, 24 k-points, spin-polarised): 29 s on 4 vCPUs (Intel Xeon).", "r²SCAN+rVV10 single point (16 atoms, 84 k-points): 10 s on 16 vCPUs (Intel Xeon).", "r²SCAN+rVV10 relaxation (16 atoms, 24 k-points, 5 steps): 14 s on 16 vCPUs (Intel Xeon).", "r²SCAN+rVV10 single point with band energies (16 atoms, 24 k-points, bands at 45 k-points): 17 s on 16 vCPUs (Intel Xeon).", "r²SCAN+rVV10 single point with band energies (16 atoms, 24 k-points, bands at 11 k-points): 19 s on 4 vCPUs (Intel Xeon).", "Together these used 15 vCPU-minutes."]}}